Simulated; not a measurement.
{"series": "Capture at the levels of C_Si–v_N in β-Si₃N₄", "what_changes": "the charge", "about": "These values are gathered from the members' own records, and the series may have further members that aren't given here. A pair of members is compared in the methods that have both. The methods disagree on it if two put it in opposite orders, each by more than any stated margin, and it's otherwise too close to tell if one is within that margin. Signs are counted likewise. A percentage is null where the mean size is within the margin. Agreement between methods doesn't show that they're right.", "quantities": [{"quantity": "the level above the valence band, in eV", "methods_and_checks": ["DFT, in supercells of 120 to 224 sites, with the screened hybrid HSE06, r²SCAN with 1/ε∞ of exact exchange (DD-r²SCAN), the middle-range hybrid HISS and plain r²SCAN. Each has its own band edges and its own curves, along the line between the two charges' minima. A small v is a vacancy. HSE06's levels passed their lab check, missing 55 measured ones, mostly in Si, Ge and GaN, by 0.13 eV on average (10% of the gap), while HISS's and r²SCAN's failed it. HSE06's differences within a host missed by 0.14 eV, nearly their own mean size, its only three in oxides were about 0.4 eV too shallow, and no gate oxide or silicon nitride was checked."], "members": [{"member": "(+3/+2)", "note": "It lies on site 1 of N's 2 kinds (3 Si at a mean 1.73 Å in the crystal). +2 is never the stable charge. Its own record has further notes.", "HSE06": 1.24, "DD-r²SCAN": 1.74, "HISS": 1.8, "r²SCAN": 0.47}, {"member": "(+2/+1)", "note": "It lies on site 1 of N's 2 kinds (3 Si at a mean 1.73 Å in the crystal). +2 is never the stable charge. It's outside the gap in r²SCAN.", "HSE06": 0.36, "DD-r²SCAN": 1.04, "HISS": 0.94, "r²SCAN": -0.17}, {"member": "(+1/0)", "note": "It lies on site 1 of N's 2 kinds (3 Si at a mean 1.73 Å in the crystal). Its own record has further notes.", "HSE06": 3.11, "DD-r²SCAN": 3.55, "HISS": 3.53, "r²SCAN": 2.45}], "agreement": {"margin": 0.03, "all methods": {"on_each_pair's_order": {"disagree": 0}}, "DD-r²SCAN against HSE06": {"on_each_member's_sign": {"disagree": 0}, "on_each_pair's_order": {"disagree": 0}, "mean_difference": 0.54, "mean_absolute_difference_as_percent_of_the_mean_size": 34.4, "mean_absolute_difference_in_changes_between_members_as_percent_of_their_mean_size": 8.7}, "HISS against HSE06": {"on_each_member's_sign": {"disagree": 0}, "on_each_pair's_order": {"disagree": 0}, "mean_difference": 0.52, "mean_absolute_difference_as_percent_of_the_mean_size": 33.1, "mean_absolute_difference_in_changes_between_members_as_percent_of_their_mean_size": 5.8}, "r²SCAN against HSE06": {"on_each_pair's_order": {"disagree": 0}, "mean_difference": -0.653, "mean_absolute_difference_as_percent_of_the_mean_size": 41.6, "mean_absolute_difference_in_changes_between_members_as_percent_of_their_mean_size": 8.7}}}, {"quantity": "the mean of the two charges' relaxation energies, in eV", "methods_and_checks": ["DFT, in supercells of 120 to 224 sites, with the screened hybrid HSE06, r²SCAN with 1/ε∞ of exact exchange (DD-r²SCAN), the middle-range hybrid HISS and plain r²SCAN. Each has its own band edges and its own curves, along the line between the two charges' minima. A small v is a vacancy. These missed their lab check: 20 in HSE06, mostly in GaN, were too large by 0.17 eV on average (53% of their mean), as an offset and not a factor, though changes within a host were good to 28%."], "members": [{"member": "(+3/+2)", "note": "It lies on site 1 of N's 2 kinds (3 Si at a mean 1.73 Å in the crystal). +2 is never the stable charge. Its own record has further notes. r²SCAN's rests on an extended curve.", "HSE06": 1.94, "DD-r²SCAN": 1.99, "r²SCAN": 1.86}, {"member": "(+2/+1)", "note": "It lies on site 1 of N's 2 kinds (3 Si at a mean 1.73 Å in the crystal). +2 is never the stable charge. HSE06's and r²SCAN's rest on an extended curve.", "HSE06": 1.54, "DD-r²SCAN": 1.64, "HISS": 1.72, "r²SCAN": 1.46}, {"member": "(+1/0)", "note": "It lies on site 1 of N's 2 kinds (3 Si at a mean 1.73 Å in the crystal). Its own record has further notes.", "HSE06": 1.01, "DD-r²SCAN": 1.1, "HISS": 1.11, "r²SCAN": 0.99}]}, {"quantity": "the classical barrier to capturing an electron, in eV, where the level is in the gap and the curves give one under 2.5", "methods_and_checks": ["DFT, in supercells of 120 to 224 sites, with the screened hybrid HSE06, r²SCAN with 1/ε∞ of exact exchange (DD-r²SCAN), the middle-range hybrid HISS and plain r²SCAN. Each has its own band edges and its own curves, along the line between the two charges' minima. A small v is a vacancy. These missed their lab check: half of 16 in HSE06 were 0.12 to 2.3 eV where the measured activation energy is under 0.09, so a high one doesn't show that the real capture is slow."], "members": [{"member": "(+3/+2)", "note": "It lies on site 1 of N's 2 kinds (3 Si at a mean 1.73 Å in the crystal). +2 is never the stable charge. Its own record has further notes. HSE06's is 0.5 to 0.9, by where the extension begins. DD-r²SCAN's and HISS's rest on an extended curve."}, {"member": "(+2/+1)", "note": "It lies on site 1 of N's 2 kinds (3 Si at a mean 1.73 Å in the crystal). +2 is never the stable charge. HSE06's is over 2.5. HISS's rests on an extended curve."}, {"member": "(+1/0)", "note": "It lies on site 1 of N's 2 kinds (3 Si at a mean 1.73 Å in the crystal). Its own record has further notes. HSE06's is not found, as the level stops moving."}]}, {"quantity": "the classical barrier to capturing a hole, in eV, where the level is in the gap and the curves give one under 2.5", "methods_and_checks": ["DFT, in supercells of 120 to 224 sites, with the screened hybrid HSE06, r²SCAN with 1/ε∞ of exact exchange (DD-r²SCAN), the middle-range hybrid HISS and plain r²SCAN. Each has its own band edges and its own curves, along the line between the two charges' minima. A small v is a vacancy. These missed their lab check: half of 16 in HSE06 were 0.12 to 2.3 eV where the measured activation energy is under 0.09, so a high one doesn't show that the real capture is slow."], "members": [{"member": "(+3/+2)", "note": "It lies on site 1 of N's 2 kinds (3 Si at a mean 1.73 Å in the crystal). +2 is never the stable charge. Its own record has further notes.", "HSE06": 0.09, "DD-r²SCAN": 0.01, "HISS": 0.01}, {"member": "(+2/+1)", "note": "It lies on site 1 of N's 2 kinds (3 Si at a mean 1.73 Å in the crystal). +2 is never the stable charge.", "DD-r²SCAN": 0.05, "HISS": 0.09}, {"member": "(+1/0)", "note": "It lies on site 1 of N's 2 kinds (3 Si at a mean 1.73 Å in the crystal). Its own record has further notes."}]}]}